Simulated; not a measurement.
{"step": "Ni(CH2CHCH2)(Cp)* + H* → Ni(CH2CHCH2)* + CpH*", "abbreviations": {"CpH": "cyclopentadiene, C5H6", "Cp": "cyclopentadienyl, C5H5"}, "face": "NiSi₂(111)", "about": "Part of a network of reactions for the thermal atomic layer deposition of NiSi2 on itself. The slab was cut from the crystal at rev-vdW-DF2's lattice (a = 5.437 Å), and is 10.9 Å thick, with its lowest 50% of atoms held and Si outermost. In rev-vdW-DF2 it had the lowest surface energy of 18 endings of 9 low-index faces that aren't polar, each in its smallest cell, at chemical potentials midway between those of the film's equilibria with its two neighbouring solids. In rev-vdW-DF2's tests of this slab with Cl, CO and an adatom, a finer k-mesh than the energies' moved an energy of adsorption by up to 0.02 eV (2.5%), a wider cell (where the site was the same) by 0.009 eV (1.1%), and more held layers by 0.01 eV (1.2%), where the percentages are of those energies' mean size.", "method": "Plane-wave PAW DFT in our DFT code. rev-vdW-DF2 made the structures and vibrations, from starts that learned potentials proposed, and r²SCAN+rVV10, optB88-vdW and RPBE are single points on those structures. optB88-vdW is close kin to rev-vdW-DF2, so their agreement shows little, and RPBE has no dispersion, so it binds large fragments too weakly. A star marks what is adsorbed. Each fragment is alone in its cell on a clean face, where a film that grows is crowded and rough. Energies are electronic, with no zero-point energy unless they say so. The slab is Ni36Si72, with its lowest 54 atoms held, in a cell of 1.15 nm² by 30 Å, with a dipole correction. Its k-mesh is 2×2 shifted for structures and 3×3 shifted for energies, which are extrapolated from a Gaussian smearing of 0.2 eV. Each energy had a search for lower electronic states. rev-vdW-DF2's also tested for a magnet, and the other methods have spin only where it found one. Wavenumbers are with the slab held still, so by the reduced mass the stretch of a bond to one of its atoms is too low, by up to about half where that atom is much the lighter. Reactants and products are each at their lowest found, and apart, from runs that aren't among those timed here. For a metal complex that any cycle doses, a whole silane, H2, O2, O3 and N2O, that is only among the forms in which it lands from the gas. Atoms count as bonded within 1.22 times the sum of their covalent radii plus 0.1 Å, and hollows of different stacking aren't told apart.", "search": "The learned potential PET-MAD began 64 scans, and refined the lowest. Another learned potential climbed from 32 copies of the lowest tops. DFT tried 2 of the lowest paths, and a lower one may exist. Moves between sites and conformers are taken to be faster than the step. One calculator jumped between all these structures, which is the likely cause of any warning on its trajectory's energy.", "known_errors": ["Against 15 barriers of small molecules on Ru, Rh, Ir and NiAl, derived from measurements (three are those of functionals that match molecular beams, one of them RPBE), the mean absolute error was 0.41 eV (46% of the mean size) in rev-vdW-DF2, 0.50 (55%) in r²SCAN+rVV10, 0.35 (39%) in optB88-vdW and 0.16 (18%) in RPBE. On average rev-vdW-DF2 put the 7 from the gas 0.56 eV (77%) too low, the 5 splittings on the surface 0.29 eV (31%) too low and the 3 recombinations 0.28 eV (22%) too high. In rev-vdW-DF2, 29 differences between them of over 0.2 eV (0.87 on average) were 58% off, and 86% had the right sign. So rev-vdW-DF2 missed our pass mark (0.2 eV and 25%, with differences under 50% off and 85% right in sign). RPBE met it. Trends between faces are barely tested. No measured case had a halogen, a precursor or a large ligand, or was on Mo or a silicide.", "In all 26 whole reactions that were checked against tabulated enthalpies (of metal halides, carbonyls and RuO₄), all four methods put the way from the gaseous precursor to the film too far uphill, by a mean 1.6 to 1.9 eV a molecule (47% to 57% of the mean size). Their spread doesn't show this error, and how it's shared among the steps is unknown.", "A random 162 steps were searched again on PET-MAD alone, about three times as hard and from another seed. In rev-vdW-DF2 its top was over 0.1 eV lower (about 14% of a typical barrier) in 24, and that much higher in 11. Only 10 of the lower ones were converged saddles that lead to the products, and those were at most 0.5 eV lower.", "As a test of the program alone, VASP made r²SCAN+rVV10 single points on the same structures for 1099 steps of smaller fragments without spin. Its barriers differed from our DFT code's by a mean 0.004 eV (0.6% of their mean size), and by at most 0.03."], "outcome": "On the lowest proposed path DFT couldn't converge this step's saddle, so the barrier is only an estimate, which may be too high or too low. The top is no stationary point: DFT relaxed it with its reacting coordinates held where PET-MAD's path was highest, and with springs on any other bond within the adsorbate that was about to part. ", "reaction_energy_eV": {"rev-vdW-DF2": -1.62, "r²SCAN+rVV10": -1.62, "optB88-vdW": -1.51, "RPBE": -1.45, "range": "0.17 eV, 11% of their mean size (0.11 eV without RPBE)", "signs": "agree"}, "in_rev-vdW-DF2": {"apart": {"Ni(CH2CHCH2)(Cp)*": "Ni to 1 Si; C to 1 Si", "H*": "H to 1 Si", "Ni(CH2CHCH2)*": "Ni to 3 Ni and 4 Si; C to 1 Si", "CpH*": "C to 1 Si (×2)"}, "at_the_top": {"bonds_to_the_slab_Å": {"Ni1–Si(s)": [2.36, 2.37], "Ni1–Ni(s)": [2.52], "C7–Si(s)": [1.93], "H20–Ni(s)": [1.64]}, "own_bonds_Å": {"Ni1–C2": 2.13, "Ni1–C5": 2.12, "C2–C5": 1.39, "C5–C7": 1.49, "C10–C12": 1.43, "C12–C14": 1.42, "Ni1–C16": 2.09, "C14–C16": 1.42, "C10–C18": 1.39, "C16–C18": 1.46}, "bader_charge_e": -0.77, "bader_charges_e": {"Ni1": 0.17, "C2": -0.14, "C5": -0.07, "C7": -0.61, "C10": -0.05, "C12": -0.09, "C14": -0.07, "C16": -0.14, "C18": -0.08}, "work_function_eV": {"clean": 4.74, "with_it": 4.31}, "d_band_centre_of_the_bonded_atoms_when_clean_eV": -2.67, "largest_move_of_a_slab_atom_Å": 0.21, "wavenumbers_cm-1": "546i 47 68 73 97 110 127 145 154 173 199 218 284 302 387 391 480 514 535 592 660 699 708 730 783 807 815 844 854 873 891 918 962 1003 1013 1036 1047 1064 1069 1104 1172 1238 1247 1316 1338 1375 1378 1404 1433 1500 2896 2978 3004 3033 3073 3083 3096 3106 3122 3126", "structure_Å": "Ni1 0.00 0.00 1.58; C2 -1.48 1.18 2.58; H3 -1.87 0.51 3.35; H4 -2.24 1.61 1.92; C5 -0.24 1.78 2.71; H6 0.37 1.54 3.58; C7 0.20 2.98 1.93; H8 -0.38 3.88 2.21; H9 1.26 3.20 2.13; C10 2.77 -1.91 2.82; H11 3.83 -2.01 2.62; C12 1.78 -2.93 2.60; H13 2.01 -3.99 2.44; C14 0.51 -2.41 2.95; H15 -0.42 -2.97 3.02; C16 0.67 -1.03 3.28; H17 0.02 -0.53 4.00; C18 2.10 -0.74 3.16; H19 2.57 0.22 3.38; H20 1.90 -2.64 0.99; Ni(s) 0.02 0.67 -0.84; Si(s) -1.80 -0.45 0.11; Si(s) 1.82 -0.46 0.16; Si(s) 0.04 2.85 0.01; Ni(s) 1.94 -2.68 -0.65"}}, "run_times": ["a search for a fragment's poses with the learned potential PET-MAD (127 atoms): 819 s on 16 vCPUs (AMD EPYC).", "a search for a step's saddles with the learned potential PET-MAD (128 atoms): 5,585 s on 16 vCPUs (AMD EPYC).", "rev-vdW-DF2 search for a saddle and its ends in our DFT code, with the learned potential PET-MAD choosing the steps (128 atoms): 2,330 s on 16 vCPUs (AMD EPYC).", "rev-vdW-DF2 relaxation of a slab in our DFT code (108 atoms): 33 s on 16 vCPUs (AMD EPYC).", "rev-vdW-DF2 single point on a slab in our DFT code, with a search for lower electronic states, 3 runs (108 to 128 atoms): 26 to 365 s each on 16 vCPUs (AMD EPYC).", "r²SCAN+rVV10 single point on a slab in our DFT code, with a search for lower electronic states, 2 runs (108 to 128 atoms): 154 to 245 s each on 16 vCPUs (AMD EPYC).", "optB88-vdW single point on a slab in our DFT code, with a search for lower electronic states, 2 runs (108 to 128 atoms): 47 to 64 s each on 16 vCPUs (AMD EPYC).", "RPBE single point on a slab in our DFT code, with a search for lower electronic states, 2 runs (108 to 128 atoms): 34 to 63 s each on 16 vCPUs (AMD EPYC, Intel Xeon).", "searches for saddles and their ends with a learned potential, and not DFT (128 atoms): 36 s on one shared H100.", "rev-vdW-DF2 force constants of an adsorbate by finite differences in our DFT code, 4 runs (128 atoms): 598 to 1,786 s each on 16 vCPUs (AMD EPYC, Intel Xeon)."]}